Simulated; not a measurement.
{"formula": "MnFe14Ga", "space_group": "Cmmm", "property": "magnetic ground state among collinear orders", "method": {"name": "r²SCAN", "program": "dft", "known_error": "On metals of V to Ni other than oxides and halides in our tests, it told rightly whether a magnet has a net moment or is an antiferromagnet in 82 of 96, made strong magnets' net moments 14% too large on average, and gave moments to 13 of 22 that have no magnetic order. Its competing phases and elements may have used one too. Put on one zero, their energies agreed within 0.13 meV per atom in nine of ten, but about one magnetic run in fifty ended in another state."}, "notes": ["The moments are spins alone, and a site's is that within a sphere whose radius is about 0.4 of its atom's shortest bond.", "A label such as Fe1 counts that element's sites, in the structure's order.", "Moments that are too large can reverse the polarisation's sign, as they do in iron.", "r²SCAN puts the magnetic metals Cr, Fe and Co too low in energy beside many of their compounds, so one that has been made can seem unstable, most of all where that element is among its competing phases.", "In our tests r²SCAN made most magnetic metals' net moments too large, a few by over half. A weak moment can be several times too large, and even a large one may not be real."], "caution": "Some of these results are doubtful; see the notes after them.", "values": {"magnetic_order": "ferromagnetic", "kind_of_order_is_decided_in_this_method": true, "net_moment_μB_per_formula_unit": 39.62, "magnetisation_T": 2.41, "site_moments_μB": {"Mn": 3.17, "Fe1": 2.75, "Fe2": 2.74, "Fe3": 2.58, "Fe4": 2.88, "Fe5": 2.78, "Fe6": 2.78, "Ga": -0.14}, "spin_polarisation_at_fermi_level_percent": -54, "list_of_orders": [{"order": "parallel spins", "energy_meV_per_magnetic_atom": 0}, {"order": "Fe opposed to Mn (spins opposed in none of the Fe1–Fe6 pairs at 2.44 Å, none of the Fe2–Fe6 pairs at 2.44 Å, none of the Fe3–Fe5 pairs at 2.47 Å and all of the Fe3–Mn pairs at 2.50 Å)", "energy_meV_per_magnetic_atom": 12.2}, {"order": "spins opposed in none of the Fe1–Fe6 pairs at 2.44 Å, none of the Fe2–Fe6 pairs at 2.44 Å, half of the Fe3–Fe5 pairs at 2.47 Å and half of the Fe3–Mn pairs at 2.50 Å", "energy_meV_per_magnetic_atom": 52}, {"order": "spins opposed in all of the Fe1–Fe6 pairs at 2.44 Å, none of the Fe2–Fe6 pairs at 2.44 Å, none of the Fe3–Fe5 pairs at 2.47 Å and all of the Fe3–Mn pairs at 2.50 Å", "energy_meV_per_magnetic_atom": 120}]}, "structure": {"cell": {"a": 5.783, "b": 8.156, "c": 8.11}, "sites": [["Mn", "2a", 0, 0, 0], ["Fe", "2c", 0.5, 0, 0.5], ["Fe", "2d", 0, 0, 0.5], ["Fe", "4e", 0.25, 0.25, 0], ["Fe", "4f", 0.25, 0.25, 0.5], ["Fe", "8n", 0, 0.2484, 0.2476], ["Fe", "8o", 0.2501, 0, 0.2579], ["Ga", "2b", 0.5, 0, 0]], "relaxed_in": "r²SCAN", "starting_structure": "a calculated one from the Alexandria database"}, "ground_state": {"method": "r²SCAN", "program": "dft", "energy_above_hull_meV_per_atom": 37}, "notes_on_the_results": {"notes": ["By their coarse meshes of k-points, the list's energies can be several meV off.", "The polarisation is averaged over about 0.1 eV, and is negative since it favours the minority spin.", "This is the lowest state found from 41 collinear starts. The list's distances and energies, per Mn or Fe atom, are from rougher runs with fewer k-points, on the structure relaxed from parallel spins. With the two compared states relaxed and with the full k-points, the best other state lies 10.3 meV per Mn or Fe atom higher. The list leaves out further states, from +86 up."]}}